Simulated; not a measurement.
{"series": "Reduction of M(III) with 1 × fluoride, at a net charge of +2, to M(II), with no proton", "what_changes": "the element M", "about": "These values are gathered from the members' own records, and the series may have further members that aren't given here. A pair of members is compared in the methods that have both. The methods disagree on it if two put it in opposite orders, each by more than any stated margin, and it's otherwise too close to tell if one is within that margin. Signs are counted likewise. A percentage is null where the mean size is within the margin. Agreement between methods doesn't show that they're right.", "quantities": [{"quantity": "standard potential against the hydrogen electrode, in V, with 12 outer waters", "methods_and_checks": ["Single points in def2-TZVPD and SMD water, with any CCSD(T) in a local approximation (DLPNO) and near its basis limit, on B3LYP-D4's structures and vibrations of the lowest forms that a learned potential proposed, at 25 °C. Any CCSD(T) has ωB97M-V's outer waters. All methods share their arrangements, which scatter by about 6 kJ/mol a solute, so small differences between members may be chance. Against 76 potentials that were measured, or follow from measured constants, ωB97M-V's values with 12 outer waters were 0.20 V off on average (34% of their mean size), with a mean error of +0.12. The other methods' average misses were: PBE0-D3(BJ) 0.19, r²SCAN-D4 0.31, CCSD(T) 0.08 (on 12). Between like-charged cases that differ only in the ion or the ligand, the 104 changes were off by 35% of their measured mean size, and 96% of the 83 of 0.2 V or more had the right sign. Within one oxidation state, the 46 changes were off by 14% of their measured mean size, and 100% of the 35 of 0.2 V or more had the right sign. The check of ωB97M-V, whose marks were 0.3 V, 50% and 85%, was passed."], "members": [{"member": "V", "note": "[VF(H₂O)₅]²⁺ + e⁻ ⇌ [VF(H₂O)₅]⁺.", "ωB97M-V": -0.27, "PBE0-D3(BJ)": -0.26, "r²SCAN-D4": -0.48}, {"member": "Cr", "note": "[CrF(H₂O)₅]²⁺ + e⁻ ⇌ [CrF(H₂O)₅]⁺.", "ωB97M-V": -0.46, "PBE0-D3(BJ)": -0.41, "r²SCAN-D4": -0.95}, {"member": "Mn", "note": "[MnF(H₂O)₅]²⁺ + e⁻ ⇌ [MnF(H₂O)₅]⁺.", "ωB97M-V": 1.35, "PBE0-D3(BJ)": 1.31, "r²SCAN-D4": 0.8}, {"member": "Fe", "note": "[FeF(H₂O)₅]²⁺ + e⁻ ⇌ [FeF(H₂O)₅]⁺.", "ωB97M-V": 1.1, "PBE0-D3(BJ)": 0.94, "r²SCAN-D4": 0.43}, {"member": "Co", "note": "[CoF(H₂O)₅]²⁺ + e⁻ ⇌ [CoF(H₂O)₅]⁺.", "ωB97M-V": 1.79, "PBE0-D3(BJ)": 1.98, "r²SCAN-D4": 1.05}, {"member": "Ni", "note": "[NiF(H₂O)₅]²⁺ + e⁻ ⇌ [NiF(H₂O)₅]⁺. Its record lists a doubt.", "ωB97M-V": 2.8, "PBE0-D3(BJ)": 2.73, "r²SCAN-D4": 1.95}, {"member": "Cu", "note": "[CuF(H₂O)₅]²⁺ + e⁻ ⇌ [CuF(H₂O)₅]⁺. Its record lists a doubt.", "ωB97M-V": 2.81, "PBE0-D3(BJ)": 2.64, "r²SCAN-D4": 1.82}, {"member": "Ru", "note": "[RuF(H₂O)₅]²⁺ + e⁻ ⇌ [RuF(H₂O)₅]⁺.", "ωB97M-V": 0.15, "PBE0-D3(BJ)": -0.01, "r²SCAN-D4": -0.33}], "agreement": {"margin": 0.05, "all methods": {"on_each_member's_sign": {"agree": 7, "disagree": 1}, "on_each_pair's_order": {"agree": 27, "disagree": 0, "too_close_to_tell": 1}}, "PBE0-D3(BJ) against ωB97M-V": {"on_each_member's_sign": {"agree": 7, "disagree": 0, "too_close_to_tell": 1}, "on_each_pair's_order": {"agree": 27, "disagree": 0, "too_close_to_tell": 1}, "mean_difference": -0.0437, "mean_absolute_difference_as_percent_of_the_mean_size": 7.9, "mean_absolute_difference_in_changes_between_members_as_percent_of_their_mean_size": 9.5}, "r²SCAN-D4 against ωB97M-V": {"on_each_member's_sign": {"agree": 7, "disagree": 1}, "on_each_pair's_order": {"agree": 27, "disagree": 0, "too_close_to_tell": 1}, "mean_difference": -0.622, "mean_absolute_difference_as_percent_of_the_mean_size": 46.4, "mean_absolute_difference_in_changes_between_members_as_percent_of_their_mean_size": 18.8}}}, {"quantity": "standard potential against the hydrogen electrode, in V, with no outer waters", "methods_and_checks": ["Single points in def2-TZVPD and SMD water, with any CCSD(T) in a local approximation (DLPNO) and near its basis limit, on B3LYP-D4's structures and vibrations of the lowest forms that a learned potential proposed, at 25 °C. Each species' form was chosen by ωB97M-V, allowing for outer waters, and so needn't be its lowest without them, or in another method. Against 76 potentials that were measured, or follow from measured constants, ωB97M-V's values with no outer waters were 0.47 V off on average (83% of their mean size), with a mean error of +0.43. The other methods' average misses were: PBE0-D3(BJ) 0.36, r²SCAN-D4 0.27, LC-ωPBE-D3(BJ) 0.44, CCSD(T) 0.29 (on 12). Between like-charged cases that differ only in the ion or the ligand, the 104 changes were off by 29% of their measured mean size, and 99% of the 83 of 0.2 V or more had the right sign. Within one oxidation state, the 46 changes were off by 18% of their measured mean size, and 100% of the 35 of 0.2 V or more had the right sign. The check of ωB97M-V, whose marks were 0.3 V, 50% and 85%, was missed."], "members": [{"member": "V", "note": "[VF(H₂O)₅]²⁺ + e⁻ ⇌ [VF(H₂O)₅]⁺.", "ωB97M-V": 0.0, "PBE0-D3(BJ)": -0.19, "r²SCAN-D4": -0.41, "LC-ωPBE-D3(BJ)": -0.09}, {"member": "Cr", "note": "[CrF(H₂O)₅]²⁺ + e⁻ ⇌ [CrF(H₂O)₅]⁺.", "ωB97M-V": 0.03, "PBE0-D3(BJ)": -0.14, "r²SCAN-D4": -0.62, "LC-ωPBE-D3(BJ)": -0.05}, {"member": "Mn", "note": "[MnF(H₂O)₅]²⁺ + e⁻ ⇌ [MnF(H₂O)₅]⁺.", "ωB97M-V": 1.73, "PBE0-D3(BJ)": 1.5, "r²SCAN-D4": 1.0, "LC-ωPBE-D3(BJ)": 1.55}, {"member": "Fe", "note": "[FeF(H₂O)₅]²⁺ + e⁻ ⇌ [FeF(H₂O)₅]⁺.", "ωB97M-V": 1.38, "PBE0-D3(BJ)": 1.09, "r²SCAN-D4": 0.61, "LC-ωPBE-D3(BJ)": 1.36}, {"member": "Co", "note": "[CoF(H₂O)₅]²⁺ + e⁻ ⇌ [CoF(H₂O)₅]⁺.", "ωB97M-V": 2.37, "PBE0-D3(BJ)": 2.39, "r²SCAN-D4": 1.52, "LC-ωPBE-D3(BJ)": 2.23}, {"member": "Ni", "note": "[NiF(H₂O)₅]²⁺ + e⁻ ⇌ [NiF(H₂O)₅]⁺. Its record lists a doubt.", "ωB97M-V": 3.2, "PBE0-D3(BJ)": 2.94, "r²SCAN-D4": 2.27, "LC-ωPBE-D3(BJ)": 2.96}, {"member": "Cu", "note": "[CuF(H₂O)₅]²⁺ + e⁻ ⇌ [CuF(H₂O)₅]⁺. Its record lists a doubt.", "ωB97M-V": 3.39, "PBE0-D3(BJ)": 3.03, "r²SCAN-D4": 2.28, "LC-ωPBE-D3(BJ)": 3.21}, {"member": "Ru", "note": "[RuF(H₂O)₅]²⁺ + e⁻ ⇌ [RuF(H₂O)₅]⁺.", "ωB97M-V": 0.51, "PBE0-D3(BJ)": 0.14, "r²SCAN-D4": -0.15, "LC-ωPBE-D3(BJ)": 0.17}], "agreement": {"margin": 0.05, "all methods": {"on_each_member's_sign": {"agree": 5, "disagree": 1, "too_close_to_tell": 2}, "on_each_pair's_order": {"agree": 26, "disagree": 0, "too_close_to_tell": 2}}, "PBE0-D3(BJ) against ωB97M-V": {"on_each_member's_sign": {"agree": 6, "disagree": 0, "too_close_to_tell": 2}, "on_each_pair's_order": {"agree": 27, "disagree": 0, "too_close_to_tell": 1}, "mean_difference": -0.231, "mean_absolute_difference_as_percent_of_the_mean_size": 15.0, "mean_absolute_difference_in_changes_between_members_as_percent_of_their_mean_size": 8.8}, "r²SCAN-D4 against ωB97M-V": {"on_each_member's_sign": {"agree": 5, "disagree": 1, "too_close_to_tell": 2}, "on_each_pair's_order": {"agree": 26, "disagree": 0, "too_close_to_tell": 2}, "mean_difference": -0.764, "mean_absolute_difference_as_percent_of_the_mean_size": 48.5, "mean_absolute_difference_in_changes_between_members_as_percent_of_their_mean_size": 15.2}, "LC-ωPBE-D3(BJ) against ωB97M-V": {"on_each_member's_sign": {"agree": 6, "disagree": 0, "too_close_to_tell": 2}, "on_each_pair's_order": {"agree": 27, "disagree": 0, "too_close_to_tell": 1}, "mean_difference": -0.159, "mean_absolute_difference_as_percent_of_the_mean_size": 10.1, "mean_absolute_difference_in_changes_between_members_as_percent_of_their_mean_size": 7.4}}}]}